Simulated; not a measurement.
{"material": "amorphous Si₀.₇Sr₀.₃O₁.₇ on InAs", "family": "amorphous insulators on silicon, germanium and other cubic channels", "design": {"channel": "InAs", "host": "Si", "guest": "Sr", "share": 0.3, "nitrogen": 0}, "what": "one periodic stack of amorphous Si₀.₇Sr₀.₃O₁.₇ and InAs(001), with two interfaces", "formula": "In48Sr18As40O114Si42", "method": "A stack is periodic, with two abrupt interfaces on InAs(001), and has no native oxide, interlayer, hydrogen or fixed charge. Both of the channel's faces end in In. The insulator has just enough extra anions to take the electrons of the faces' cut bonds. The insulator was melted and quenched between the faces by the learned potential PET-MAD, with every mass set to 25 u, under restraints that keep the channel whole, its back bonds free of anions, the anions apart and the film unpolarised. Then r²SCAN relaxed it for up to about eight steps at one k-point, with the channel's inner planes held, and lined up the two sides by the potentials at their atoms. The insulator's edges are medians over 6 cells of the glass alone, which PET-MAD quenched and r²SCAN relaxed. They are from PBE0 with 1/ε∞ of exact exchange, in one snapshot of PET-MAD's zero-point and 300 K vibrations. The channel's edges are HSE06's at r²SCAN's lattice, with the valence edge raised as spin–orbit coupling raises r²SCAN's. The code is our DFT code, but for the channel's lattice and spin–orbit shift and the glass's ε∞, which are VASP's.", "check_against_measurements": {"summary": "This method failed its check, against internal photoemission from one group on 12 channels and photoemission from seven groups on silicon. Between channels, a change in the insulator's conduction edge over the channel's valence edge was 0.68 eV off (root mean square), where 0.5 was allowed and predicting no change gives 0.70. A change of insulator was 0.69 eV off for electrons, against 0.64, and 0.87 for holes, against 0.92. Without silica, both were about twice as far off as predicting no change. Against internal photoemission, the conduction edges of insulators other than silica lay 0.5 eV too low on silicon, on average, and 0.5 eV too high on germanium. Barriers for holes were 0.7 eV too high on average, and Al₂O₃'s and HfO₂'s on silicon 0.9 to 2.3 eV too high. Nine of the alloy channels weren't compared, SiGe among them. The channel's gap, which the barrier for electrons subtracts, is unchecked, as are the density, the permittivity and the bonds.", "properties": {}}, "caveats": ["The potential feels no long-range field, and it sets where the ions near the interface end up, and so the interface's dipole. Melting eight pairs again in r²SCAN moved their mean barriers by up to 0.7 eV, and the standard errors leave that out.", "A stack has a gap if r²SCAN gives it over 0.3 eV at its one k-point. The others are averaged in, and the mean is unsound if they are the majority.", "By our own rule, a cell is partly crystallised if its cations' strongest Bragg peak is over half a perfect crystal's. Glassy ones have 0.15 to 0.4 of it, and some lie between.", "The hybrid's gaps of these glasses can miss those of real films by about 2 eV either way. Silica's is 9.9 eV against a measured 8.9 (Afanas'ev and Stesmans, 2000)."], "this_stack": {"electron_barrier_ev": 3.567, "hole_barrier_ev": 4.12, "r2scan_gap_at_one_k_point_ev": 1.351}, "mean_of_all_stacks": {"electron_barrier_ev": 4.005, "hole_barrier_ev": 3.683, "percent_with_a_gap": 100.0}, "partly_crystallised": false, "strongest_bragg_peak_of_the_cations": 0.148, "mean_atom_of_the_channel_faces": {"bonds_to_insulator_anions": 2.25, "bonds_to_insulator_cations": 0.25, "bonds_along_the_face": 0.0, "share_with_under_four_bonds": 0.0}, "largest_force_left_ev_angstrom": 0.094, "quench_ps": 13.8, "structure_from_learned_potential": {"lattice_angstrom": [[12.219, 0.0, 0.0], [0.0, 12.219, 0.0], [0.0, 0.0, 34.151]], "sites_fractional": [["In", 0.0427, 0.0008, 0.4604], ["In", 0.2802, 0.2795, 0.45], ["In", 0.0022, 0.4951, 0.4355], ["In", 0.2779, 0.7523, 0.4382], ["In", 0.4945, 0.9986, 0.4361], ["In", 0.794, 0.2799, 0.4453], ["In", 0.5006, 0.485, 0.4495], ["In", 0.7782, 0.7615, 0.4444], ["As", 0.14, 0.3723, 0.3998], ["As", 0.3726, 0.1395, 0.4008], ["As", 0.1286, 0.875, 0.4027], ["As", 0.4005, 0.6221, 0.3992], ["As", 0.6369, 0.3782, 0.4036], ["As", 0.9033, 0.1287, 0.407], ["As", 0.6398, 0.8827, 0.3993], ["As", 0.8801, 0.6293, 0.3973], ["In", 0.0049, 0.2529, 0.3571], ["In", 0.25, 0.0028, 0.3576], ["In", 0.0072, 0.7574, 0.3556], ["In", 0.2585, 0.5073, 0.3572], ["In", 0.5075, 0.2563, 0.3571], ["In", 0.7648, 0.0169, 0.3596], ["In", 0.5118, 0.7606, 0.3561], ["In", 0.7499, 0.5028, 0.356], ["As", 0.125, 0.125, 0.3131], ["As", 0.375, 0.375, 0.3131], ["As", 0.125, 0.625, 0.3131], ["As", 0.375, 0.875, 0.3131], ["As", 0.625, 0.125, 0.3131], ["As", 0.875, 0.375, 0.3131], ["As", 0.625, 0.625, 0.3131], ["As", 0.875, 0.875, 0.3131], ["In", 0.0, 0.0, 0.2683], ["In", 0.25, 0.25, 0.2683], ["In", 0.0, 0.5, 0.2683], ["In", 0.25, 0.75, 0.2683], ["In", 0.5, 0.0, 0.2683], ["In", 0.75, 0.25, 0.2683], ["In", 0.5, 0.5, 0.2683], ["In", 0.75, 0.75, 0.2683], ["As", 0.125, 0.375, 0.2236], ["As", 0.375, 0.125, 0.2236], ["As", 0.125, 0.875, 0.2236], ["As", 0.375, 0.625, 0.2236], ["As", 0.625, 0.375, 0.2236], ["As", 0.875, 0.125, 0.2236], ["As", 0.625, 0.875, 0.2236], ["As", 0.875, 0.625, 0.2236], ["In", 0.0, 0.25, 0.1789], ["In", 0.25, 0.0, 0.1789], ["In", 0.0, 0.75, 0.1789], ["In", 0.25, 0.5, 0.1789], ["In", 0.5, 0.25, 0.1789], ["In", 0.75, 0.0, 0.1789], ["In", 0.5, 0.75, 0.1789], ["In", 0.75, 0.5, 0.1789], ["As", 0.125, 0.125, 0.1342], ["As", 0.375, 0.375, 0.1342], ["As", 0.125, 0.625, 0.1342], ["As", 0.375, 0.875, 0.1342], ["As", 0.625, 0.125, 0.1342], ["As", 0.875, 0.375, 0.1342], ["As", 0.625, 0.625, 0.1342], ["As", 0.875, 0.875, 0.1342], ["In", 0.9913, 0.0055, 0.0888], ["In", 0.2473, 0.2532, 0.0922], ["In", 0.9937, 0.5098, 0.0906], ["In", 0.247, 0.7498, 0.0864], ["In", 0.49, 0.0088, 0.093], ["In", 0.7528, 0.2516, 0.0878], ["In", 0.4987, 0.5071, 0.0874], ["In", 0.7473, 0.7526, 0.0881], ["As", 0.1226, 0.3808, 0.051], ["As", 0.3729, 0.1342, 0.047], ["As", 0.1227, 0.8916, 0.0436], ["As", 0.3586, 0.6086, 0.0409], ["As", 0.6458, 0.3958, 0.0431], ["As", 0.8621, 0.1188, 0.0399], ["As", 0.5946, 0.8679, 0.0513], ["As", 0.8831, 0.6375, 0.0429], ["In", 0.0228, 0.2435, 0.0058], ["In", 0.2635, 0.0004, 0.9996], ["In", 0.0026, 0.7683, 0.9972], ["In", 0.2649, 0.4333, 0.9948], ["In", 0.5143, 0.2578, 0.0105], ["In", 0.6918, 0.0051, 0.0064], ["In", 0.4578, 0.7607, 0.0013], ["In", 0.7578, 0.5328, 0.9919], ["Si", 0.9865, 0.5509, 0.7849], ["O", 0.595, 0.1279, 0.9743], ["O", 0.8918, 0.463, 0.7909], ["Sr", 0.4661, 0.663, 0.8854], ["O", 0.6136, 0.2256, 0.6157], ["Si", 0.179, 0.1793, 0.9457], ["Si", 0.2046, 0.7099, 0.8653], ["Si", 0.8061, 0.9178, 0.8385], ["Si", 0.605, 0.4942, 0.7147], ["O", 0.6284, 0.7039, 0.4656], ["Si", 0.5933, 0.8149, 0.6383], ["O", 0.3924, 0.6901, 0.6875], ["O", 0.744, 0.7284, 0.9181], ["O", 0.1138, 0.7726, 0.8374], ["Si", 0.442, 0.9465, 0.764], ["Sr", 0.1548, 0.8856, 0.7246], ["Si", 0.2025, 0.6768, 0.5962], ["O", 0.8843, 0.7673, 0.5703], ["O", 0.5822, 0.3073, 0.9345], ["O", 0.9572, 0.1518, 0.7881], ["O", 0.0387, 0.5063, 0.9475], ["O", 0.1342, 0.6377, 0.8955], ["O", 0.6694, 0.4069, 0.7433], ["O", 0.3408, 0.1119, 0.8574], ["Si", 0.3912, 0.317, 0.8026], ["Sr", 0.5144, 0.9707, 0.5482], ["Si", 0.127, 0.173, 0.6729], ["O", 0.3662, 0.8942, 0.4622], ["O", 0.5242, 0.4197, 0.686], ["Sr", 0.9822, 0.4903, 0.6098], ["O", 0.7679, 0.0802, 0.4888], ["Si", 0.498, 0.4376, 0.6392], ["Sr", 0.0505, 0.7365, 0.5279], ["Sr", 0.3283, 0.3052, 0.6979], ["Si", 0.5594, 0.1071, 0.7025], ["O", 0.7533, 0.8848, 0.523], ["O", 0.2722, 0.0841, 0.944], ["O", 0.6867, 0.2515, 0.7963], ["Si", 0.0354, 0.1419, 0.826], ["O", 0.3874, 0.8451, 0.7391], ["O", 0.071, 0.1175, 0.9649], ["O", 0.1249, 0.5875, 0.5744], ["O", 0.6471, 0.126, 0.55], ["O", 0.9991, 0.7838, 0.7057], ["O", 0.179, 0.6872, 0.7247], ["O", 0.411, 0.5336, 0.6336], ["O", 0.8865, 0.4947, 0.5439], ["O", 0.1336, 0.1357, 0.4799], ["O", 0.4591, 0.2807, 0.8407], ["Sr", 0.9186, 0.7618, 0.6397], ["O", 0.8211, 0.9093, 0.8861], ["Si", 0.286, 0.929, 0.4989], ["O", 0.1672, 0.1136, 0.5598], ["Si", 0.9816, 0.7615, 0.8363], ["Si", 0.6623, 0.7701, 0.9539], ["Si", 0.3552, 0.7285, 0.5317], ["Sr", 0.2644, 0.9873, 0.6082], ["Sr", 0.4069, 0.9359, 0.9123], ["O", 0.7525, 0.0652, 0.612], ["O", 0.3207, 0.665, 0.5709], ["O", 0.8675, 0.9113, 0.4555], ["Si", 0.2836, 0.1011, 0.814], ["O", 0.1088, 0.5057, 0.7993], ["Si", 0.5943, 0.6589, 0.5077], ["O", 0.8015, 0.2589, 0.5773], ["Si", 0.2135, 0.4903, 0.8281], ["O", 0.3533, 0.4253, 0.4664], ["O", 0.5312, 0.7657, 0.9436], ["O", 0.9495, 0.0024, 0.5163], ["Sr", 0.9841, 0.3176, 0.7488], ["O", 0.48, 0.4863, 0.9086], ["O", 0.4792, 0.159, 0.6702], ["O", 0.9752, 0.374, 0.8917], ["O", 0.3796, 0.2873, 0.9096], ["Si", 0.7485, 0.9952, 0.6518], ["O", 0.1994, 0.2776, 0.9764], ["Si", 0.9459, 0.1063, 0.6798], ["O", 0.4847, 0.723, 0.5231], ["Si", 0.9719, 0.4374, 0.5153], ["O", 0.5355, 0.8619, 0.8664], ["Si", 0.0924, 0.3257, 0.8759], ["Sr", 0.9823, 0.1708, 0.5607], ["O", 0.2531, 0.5292, 0.9467], ["O", 0.0117, 0.1716, 0.6433], ["O", 0.6891, 0.6801, 0.5412], ["O", 0.9083, 0.3857, 0.4748], ["O", 0.4874, 0.0356, 0.7325], ["O", 0.6656, 0.0434, 0.685], ["O", 0.7373, 0.1583, 0.9141], ["Si", 0.6907, 0.5746, 0.6391], ["O", 0.5694, 0.5279, 0.5047], ["O", 0.5534, 0.6936, 0.8178], ["O", 0.7018, 0.8959, 0.961], ["O", 0.3086, 0.2169, 0.7906], ["O", 0.2403, 0.1468, 0.6537], ["Si", 0.6146, 0.2974, 0.762], ["O", 0.4813, 0.3281, 0.7676], ["O", 0.3058, 0.4985, 0.6996], ["O", 0.1824, 0.4216, 0.8664], ["Si", 0.4646, 0.377, 0.9312], ["O", 0.3694, 0.8878, 0.979], ["O", 0.1281, 0.6932, 0.9704], ["Sr", 0.7164, 0.6075, 0.791], ["O", 0.5346, 0.8643, 0.6018], ["O", 0.6802, 0.2711, 0.4928], ["Sr", 0.9086, 0.0537, 0.9295], ["Si", 0.4848, 0.1964, 0.6231], ["Si", 0.0568, 0.6619, 0.707], ["O", 0.8059, 0.5767, 0.6192], ["O", 0.3416, 0.0032, 0.7885], ["O", 0.1481, 0.2336, 0.903], ["Si", 0.7096, 0.1744, 0.5889], ["O", 0.8777, 0.1846, 0.7071], ["O", 0.9274, 0.7287, 0.878], ["O", 0.9266, 0.8383, 0.9471], ["O", 0.8748, 0.9974, 0.6676], ["Si", 0.2162, 0.1449, 0.518], ["O", 0.9317, 0.3164, 0.9637], ["Si", 0.7996, 0.7574, 0.5354], ["O", 0.7194, 0.8229, 0.8221], ["Si", 0.3279, 0.5876, 0.6665], ["Si", 0.5821, 0.8209, 0.8263], ["O", 0.6729, 0.6804, 0.9888], ["O", 0.9474, 0.6646, 0.806], ["Sr", 0.3554, 0.6247, 0.7567], ["O", 0.7688, 0.035, 0.8252], ["Si", 0.9396, 0.4229, 0.9367], ["O", 0.3171, 0.4292, 0.8041], ["Si", 0.6174, 0.1785, 0.9301], ["O", 0.3167, 0.054, 0.5095], ["O", 0.5255, 0.8492, 0.6782], ["O", 0.3347, 0.8623, 0.5377], ["O", 0.9248, 0.874, 0.8204], ["O", 0.1514, 0.7969, 0.5924], ["O", 0.026, 0.6076, 0.6648], ["O", 0.1541, 0.0784, 0.8156], ["O", 0.2702, 0.2647, 0.5115], ["O", 0.8638, 0.7164, 0.4964], ["O", 0.2646, 0.6122, 0.8361], ["Si", 0.1396, 0.593, 0.9408], ["O", 0.1607, 0.8954, 0.4926], ["O", 0.3004, 0.7832, 0.8813], ["Si", 0.8559, 0.7968, 0.9102], ["O", 0.4237, 0.3764, 0.9773], ["O", 0.5537, 0.0794, 0.4857], ["O", 0.6184, 0.6851, 0.6365], ["O", 0.233, 0.6389, 0.6402], ["O", 0.6121, 0.4749, 0.6179], ["O", 0.5227, 0.131, 0.8977], ["O", 0.303, 0.8912, 0.671], ["O", 0.9727, 0.1056, 0.8648], ["O", 0.4328, 0.1088, 0.5954], ["O", 0.056, 0.5265, 0.4929], ["O", 0.6155, 0.2032, 0.7278], ["O", 0.6979, 0.5433, 0.6856], ["O", 0.437, 0.3244, 0.6253], ["O", 0.9982, 0.5731, 0.7385], ["Si", 0.834, 0.9661, 0.4973], ["Si", 0.3991, 0.8232, 0.69], ["Sr", 0.7086, 0.4353, 0.5499], ["O", 0.7198, 0.8681, 0.645], ["Sr", 0.7826, 0.0909, 0.7605], ["Sr", 0.8044, 0.2254, 0.8525], ["O", 0.2767, 0.6848, 0.4965], ["O", 0.0667, 0.0663, 0.698], ["O", 0.5417, 0.903, 0.7895], ["O", 0.8242, 0.4872, 0.9388], ["Si", 0.4242, 0.2023, 0.8777], ["O", 0.5533, 0.5814, 0.7432], ["Si", 0.658, 0.1443, 0.5024], ["O", 0.13, 0.2783, 0.7007], ["O", 0.0722, 0.2727, 0.8325], ["O", 0.0464, 0.3535, 0.5402], ["Sr", 0.2324, 0.4638, 0.5256]]}, "structure_after_r2scan": {"lattice_angstrom": [[12.219, 0.0, 0.0], [0.0, 12.219, 0.0], [0.0, 0.0, 34.151]], "sites_fractional": [["In", 0.0329, 0.9869, 0.4627], ["In", 0.2818, 0.2807, 0.4508], ["In", 0.9989, 0.4924, 0.4348], ["In", 0.2714, 0.7523, 0.4412], ["In", 0.4971, 0.9934, 0.4381], ["In", 0.7855, 0.2773, 0.4436], ["In", 0.4965, 0.4887, 0.4508], ["In", 0.7643, 0.7563, 0.4466], ["As", 0.1374, 0.3675, 0.4004], ["As", 0.3732, 0.1356, 0.4034], ["As", 0.1232, 0.8719, 0.4035], ["As", 0.3917, 0.6211, 0.4008], ["As", 0.6309, 0.3796, 0.4041], ["As", 0.895, 0.1199, 0.4089], ["As", 0.633, 0.8745, 0.3991], ["As", 0.8747, 0.6295, 0.399], ["In", 0.9989, 0.2463, 0.3585], ["In", 0.2485, 0.0014, 0.3585], ["In", 0.0024, 0.7531, 0.3558], ["In", 0.2544, 0.5038, 0.3576], ["In", 0.5049, 0.2537, 0.3577], ["In", 0.7593, 0.0106, 0.36], ["In", 0.5049, 0.7544, 0.3563], ["In", 0.7485, 0.5013, 0.3563], ["As", 0.125, 0.125, 0.3131], ["As", 0.375, 0.375, 0.3131], ["As", 0.125, 0.625, 0.3131], ["As", 0.375, 0.875, 0.3131], ["As", 0.625, 0.125, 0.3131], ["As", 0.875, 0.375, 0.3131], ["As", 0.625, 0.625, 0.3131], ["As", 0.875, 0.875, 0.3131], ["In", 0.0, 0.0, 0.2683], ["In", 0.25, 0.25, 0.2683], ["In", 0.0, 0.5, 0.2683], ["In", 0.25, 0.75, 0.2683], ["In", 0.5, 0.0, 0.2683], ["In", 0.75, 0.25, 0.2683], ["In", 0.5, 0.5, 0.2683], ["In", 0.75, 0.75, 0.2683], ["As", 0.125, 0.375, 0.2236], ["As", 0.375, 0.125, 0.2236], ["As", 0.125, 0.875, 0.2236], ["As", 0.375, 0.625, 0.2236], ["As", 0.625, 0.375, 0.2236], ["As", 0.875, 0.125, 0.2236], ["As", 0.625, 0.875, 0.2236], ["As", 0.875, 0.625, 0.2236], ["In", 0.0, 0.25, 0.1789], ["In", 0.25, 0.0, 0.1789], ["In", 0.0, 0.75, 0.1789], ["In", 0.25, 0.5, 0.1789], ["In", 0.5, 0.25, 0.1789], ["In", 0.75, 0.0, 0.1789], ["In", 0.5, 0.75, 0.1789], ["In", 0.75, 0.5, 0.1789], ["As", 0.125, 0.125, 0.1342], ["As", 0.375, 0.375, 0.1342], ["As", 0.125, 0.625, 0.1342], ["As", 0.375, 0.875, 0.1342], ["As", 0.625, 0.125, 0.1342], ["As", 0.875, 0.375, 0.1342], ["As", 0.625, 0.625, 0.1342], ["As", 0.875, 0.875, 0.1342], ["In", 0.9952, 1.0, 0.0885], ["In", 0.2489, 0.2512, 0.0917], ["In", 0.9983, 0.5053, 0.0899], ["In", 0.2507, 0.7439, 0.0862], ["In", 0.4929, 0.0058, 0.0925], ["In", 0.7542, 0.2478, 0.0878], ["In", 0.499, 0.5045, 0.0867], ["In", 0.7514, 0.7472, 0.0884], ["As", 0.1194, 0.37, 0.0492], ["As", 0.3715, 0.1272, 0.0464], ["As", 0.1215, 0.8795, 0.0426], ["As", 0.3525, 0.5963, 0.0402], ["As", 0.6436, 0.3866, 0.0422], ["As", 0.8574, 0.1063, 0.0408], ["As", 0.5923, 0.8553, 0.0529], ["As", 0.8804, 0.6268, 0.0424], ["In", 0.0144, 0.2273, 0.0059], ["In", 0.2662, 0.9873, 0.0007], ["In", 0.0034, 0.7502, 0.9964], ["In", 0.2573, 0.4103, 0.992], ["In", 0.5153, 0.2452, 0.0092], ["In", 0.6895, 0.9882, 0.0072], ["In", 0.459, 0.7476, 0.0028], ["In", 0.7556, 0.5177, 0.9916], ["Si", 0.9711, 0.5195, 0.7843], ["O", 0.5874, 0.1044, 0.9753], ["O", 0.8737, 0.4367, 0.7932], ["Sr", 0.4599, 0.6376, 0.8888], ["O", 0.602, 0.2042, 0.6246], ["Si", 0.165, 0.1552, 0.9452], ["Si", 0.1948, 0.6834, 0.8633], ["Si", 0.7941, 0.8875, 0.8378], ["Si", 0.5846, 0.4636, 0.7157], ["O", 0.6191, 0.6863, 0.4681], ["Si", 0.5731, 0.7849, 0.6394], ["O", 0.3727, 0.6594, 0.6887], ["O", 0.74, 0.7032, 0.92], ["O", 0.1034, 0.7483, 0.8363], ["Si", 0.4255, 0.9127, 0.7654], ["Sr", 0.1321, 0.8519, 0.7207], ["Si", 0.192, 0.6662, 0.5967], ["O", 0.8746, 0.744, 0.5742], ["O", 0.5724, 0.2787, 0.9345], ["O", 0.9414, 0.1222, 0.7885], ["O", 0.0371, 0.4798, 0.9458], ["O", 0.1245, 0.619, 0.8956], ["O", 0.6523, 0.3761, 0.7433], ["O", 0.3267, 0.0816, 0.8588], ["Si", 0.3761, 0.2848, 0.8033], ["Sr", 0.5265, 0.9501, 0.5519], ["Si", 0.107, 0.1424, 0.675], ["O", 0.3678, 0.8915, 0.4645], ["O", 0.5017, 0.3918, 0.6871], ["Sr", 0.9694, 0.4693, 0.6051], ["O", 0.7867, 0.0774, 0.5104], ["Si", 0.4756, 0.4091, 0.6403], ["Sr", 0.0408, 0.7419, 0.5305], ["Sr", 0.3055, 0.2761, 0.6996], ["Si", 0.54, 0.0773, 0.7044], ["O", 0.7415, 0.8722, 0.5309], ["O", 0.2575, 0.0597, 0.9439], ["O", 0.6726, 0.2239, 0.7974], ["Si", 0.0207, 0.1131, 0.8261], ["O", 0.3685, 0.8133, 0.7403], ["O", 0.0531, 0.1009, 0.9637], ["O", 0.1146, 0.5805, 0.5732], ["O", 0.623, 0.1378, 0.5537], ["O", 0.9724, 0.7455, 0.7071], ["O", 0.1558, 0.6545, 0.7245], ["O", 0.3883, 0.5044, 0.6338], ["O", 0.8672, 0.4851, 0.541], ["O", 0.0982, 0.1255, 0.489], ["O", 0.4448, 0.2497, 0.8413], ["Sr", 0.8833, 0.7242, 0.6433], ["O", 0.8135, 0.8785, 0.8851], ["Si", 0.2847, 0.9264, 0.5003], ["O", 0.1592, 0.1118, 0.5637], ["Si", 0.9714, 0.7341, 0.834], ["Si", 0.6616, 0.7529, 0.9553], ["Si", 0.3494, 0.7249, 0.5344], ["Sr", 0.256, 0.9686, 0.6087], ["Sr", 0.3941, 0.909, 0.911], ["O", 0.722, 0.0365, 0.6101], ["O", 0.3136, 0.6604, 0.5735], ["O", 0.8301, 0.9159, 0.459], ["Si", 0.2695, 0.069, 0.8152], ["O", 0.0932, 0.4714, 0.7977], ["Si", 0.5851, 0.6466, 0.511], ["O", 0.7925, 0.2403, 0.5852], ["Si", 0.1959, 0.4594, 0.8274], ["O", 0.3528, 0.4229, 0.4693], ["O", 0.5306, 0.7509, 0.9449], ["O", 0.9525, 0.952, 0.5193], ["Sr", 0.9599, 0.2896, 0.7483], ["O", 0.4758, 0.4545, 0.9045], ["O", 0.4567, 0.1326, 0.6737], ["O", 0.9602, 0.3428, 0.8938], ["O", 0.3687, 0.2589, 0.9105], ["Si", 0.7253, 0.9692, 0.6507], ["O", 0.1889, 0.2546, 0.9753], ["Si", 0.9251, 0.0792, 0.6794], ["O", 0.479, 0.717, 0.5259], ["Si", 0.9579, 0.4313, 0.5135], ["O", 0.5272, 0.8347, 0.8673], ["Si", 0.0763, 0.2978, 0.876], ["Sr", 0.9676, 0.1563, 0.5543], ["O", 0.251, 0.5078, 0.9439], ["O", 0.9943, 0.1473, 0.645], ["O", 0.6799, 0.6662, 0.5443], ["O", 0.9023, 0.3803, 0.4719], ["O", 0.4711, 0.0032, 0.7345], ["O", 0.6434, 0.015, 0.6845], ["O", 0.7262, 0.1281, 0.9143], ["Si", 0.6697, 0.5424, 0.6398], ["O", 0.5575, 0.5166, 0.5089], ["O", 0.543, 0.6612, 0.8211], ["O", 0.7089, 0.8764, 0.9624], ["O", 0.2958, 0.1832, 0.7911], ["O", 0.2226, 0.118, 0.6571], ["Si", 0.5991, 0.2674, 0.763], ["O", 0.4665, 0.2986, 0.7687], ["O", 0.2809, 0.4699, 0.6988], ["O", 0.1626, 0.3971, 0.8668], ["Si", 0.456, 0.3502, 0.9296], ["O", 0.3695, 0.8734, 0.9797], ["O", 0.1255, 0.6636, 0.9721], ["Sr", 0.6976, 0.5711, 0.7922], ["O", 0.5108, 0.8343, 0.6037], ["O", 0.6853, 0.2597, 0.4939], ["Sr", 0.8966, 0.0202, 0.9295], ["Si", 0.4721, 0.1703, 0.627], ["Si", 0.0346, 0.6256, 0.7067], ["O", 0.7847, 0.5419, 0.6195], ["O", 0.3277, 0.9691, 0.7913], ["O", 0.138, 0.2072, 0.9019], ["Si", 0.6938, 0.1609, 0.5939], ["O", 0.8571, 0.1548, 0.7078], ["O", 0.9164, 0.6972, 0.8751], ["O", 0.9293, 0.8085, 0.9439], ["O", 0.8523, 0.973, 0.6656], ["Si", 0.1994, 0.1406, 0.5203], ["O", 0.9144, 0.3093, 0.9687], ["Si", 0.7898, 0.7425, 0.5391], ["O", 0.7076, 0.7928, 0.8219], ["Si", 0.3057, 0.5605, 0.6664], ["Si", 0.5709, 0.7895, 0.8272], ["O", 0.6688, 0.665, 0.9909], ["O", 0.9423, 0.6386, 0.8028], ["Sr", 0.3331, 0.5923, 0.7568], ["O", 0.7546, 0.005, 0.8256], ["Si", 0.9303, 0.4043, 0.9372], ["O", 0.2994, 0.3951, 0.8047], ["Si", 0.6067, 0.1494, 0.9302], ["O", 0.3016, 0.0544, 0.5089], ["O", 0.5087, 0.8161, 0.6802], ["O", 0.333, 0.8607, 0.5395], ["O", 0.9126, 0.846, 0.8188], ["O", 0.1451, 0.7883, 0.594], ["O", 0.0067, 0.5748, 0.664], ["O", 0.1396, 0.0494, 0.8168], ["O", 0.2505, 0.2605, 0.5107], ["O", 0.853, 0.7152, 0.4985], ["O", 0.2462, 0.582, 0.8342], ["Si", 0.1352, 0.5694, 0.9399], ["O", 0.1625, 0.8857, 0.4924], ["O", 0.2939, 0.7542, 0.8782], ["Si", 0.8519, 0.7668, 0.9087], ["O", 0.4181, 0.3587, 0.9758], ["O", 0.5779, 0.0568, 0.4872], ["O", 0.6021, 0.656, 0.6376], ["O", 0.2148, 0.6192, 0.6402], ["O", 0.5894, 0.4463, 0.6188], ["O", 0.5101, 0.1018, 0.8987], ["O", 0.287, 0.8618, 0.6718], ["O", 0.9593, 0.0765, 0.8651], ["O", 0.4293, 0.0801, 0.5984], ["O", 0.0443, 0.5218, 0.4932], ["O", 0.5995, 0.1704, 0.73], ["O", 0.6768, 0.5135, 0.6865], ["O", 0.4169, 0.2948, 0.6268], ["O", 0.9795, 0.532, 0.7372], ["Si", 0.8265, 0.9488, 0.5047], ["Si", 0.3814, 0.7924, 0.6913], ["Sr", 0.6946, 0.4166, 0.5514], ["O", 0.6984, 0.841, 0.6451], ["Sr", 0.7662, 0.0585, 0.7609], ["Sr", 0.7922, 0.1937, 0.8525], ["O", 0.2725, 0.6806, 0.499], ["O", 0.0436, 0.0335, 0.6981], ["O", 0.526, 0.8666, 0.79], ["O", 0.8202, 0.4776, 0.9374], ["Si", 0.4107, 0.1723, 0.8786], ["O", 0.5326, 0.5484, 0.745], ["Si", 0.6653, 0.1362, 0.508], ["O", 0.1105, 0.2443, 0.7046], ["O", 0.0548, 0.2447, 0.8328], ["O", 0.0285, 0.3479, 0.5403], ["Sr", 0.2198, 0.4621, 0.5247]]}, "definitions": "The barrier for holes is the channel's valence edge less the insulator's, and that for electrons is the insulator's conduction edge less the channel's. By our own rule, the glass's valence edge passes over one filled level for every 20 anions, which in oxides usually puts it 0.2 to 0.7 eV under the highest, and with nitrogen can put it further. Its conduction edge passes over up to as many empty levels that are spread over fewer than ten atoms.", "run_times": ["r²SCAN and HSE06 on the channel's crystal in our DFT code (8 atoms): 52 s on 16 vCPUs (AMD EPYC).", "melt, quench and vibrations of the glass with PET-MAD, 6 runs (108 atoms): 1,005 to 2,732 s each on 4 vCPUs (AMD EPYC, Intel Xeon).", "r²SCAN relaxation of the glass in our DFT code, 6 runs (108 atoms): 101 to 425 s each on 16 vCPUs (AMD EPYC, Intel Xeon).", "levels of the glass in our DFT code, once with HSE06 and twice with dielectric-dependent PBE0, 6 runs (108 atoms): 180 to 678 s each on 16 vCPUs (AMD EPYC, Intel Xeon).", "melt and quench of the insulator on the channel with PET-MAD, 10 runs (262 atoms): 1,154 to 1,690 s each on 16 vCPUs (AMD EPYC).", "r²SCAN relaxation of the stack in our DFT code, 10 runs (262 atoms): 477 to 724 s each on 16 vCPUs (Intel Xeon)."]}